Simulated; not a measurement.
{"formula": "TlPd(SO4)2", "space_group": "P-1", "property": "refractive index and optical absorption", "method": {"name": "r²SCAN by independent particles, moved to HSE06's gap, without excitons, local fields, phonons or spin–orbit coupling", "program": "dft", "known_error": "We have no test on magnets, and in our tests on 54 other crystals with direct gaps over 1.2 eV, it missed the refractive index measured below the gap by 3% on average."}, "notes": ["Spin–orbit coupling, which is left out, may change the gap and this spectrum.", "The onsets share the error of HSE06's gap. In our one test on a magnet of a 4d or 5d metal HSE06's gap was about 2 eV wider than the measured one, and in 44 magnetic insulators of 3d metals it missed by 0.7 eV on average.", "The remaining notes are on the crystal's structure and ground state.", "r²SCAN can choose the wrong magnetic order, or give one to a crystal that really has none."], "caution": "Some of these results are doubtful; see the notes after them.", "values": {"refractive_index_at_long_wavelengths": 2.01, "electronic_permittivity": 4.03, "refractive_index_at_589_nm": 2.16, "refractive_index_at_589_nm_by_polarisation": {"at 53° from b": 2.06, "at 39° from b": 2.19, "at 39° from a": 2.23}, "birefringence_at_long_wavelengths": 0.135, "birefringence_at_589_nm": 0.169, "abbe_number": null, "onset_of_direct_absorption_at_1_per_μm_eV": 2.44, "onset_above_band_gap_eV": 0.1, "onset_of_direct_absorption_at_10_per_μm_eV": 2.98, "direct_absorption_at_589_nm_per_μm": 0, "efficiency_of_an_ideal_solar_cell_0.5_μm_thick_by_direct_absorption_percent": 11.2}, "structure": {"cell": {"a": 4.715, "b": 4.839, "c": 8.842, "alpha": 76.32, "beta": 74.77, "gamma": 61.04}, "sites": [["Tl", "1a", 0, 0, 0], ["Pd", "1h", 0.5, 0.5, 0.5], ["S", "2i", 0.2221, 0.248, 0.2923], ["O", "2i", 0.0977, 0.4815, 0.647], ["O", "2i", 0.2097, 0.9418, 0.3427], ["O", "2i", 0.2849, 0.315, 0.1203], ["O", "2i", 0.4966, 0.2375, 0.3537]], "relaxed_in": "r²SCAN", "starting_structure": "a calculated one from the Alexandria database"}, "ground_state": {"method": "r²SCAN", "program": "dft", "energy_above_hull_meV_per_atom": 17, "magnetic_order": "antiferromagnetic"}, "notes_on_the_results": {"notes": ["Every transition is moved up by 1.28 eV, which makes the least direct gap 2.39 eV, as in HSE06. The band gap in HSE06 is 2.34 eV, and without phonons nothing is absorbed between the two.", "The transition across r²SCAN's least direct gap is forbidden or nearly so: its Kane energy 2|p|²/m is under 0.01 eV. No transition at that point up to 3.0 eV higher has a mean Kane energy of 1 eV.", "Some polarisation reaches 1 per μm at 2.41 eV, and at 2.68 eV all of them do, a spread of 0.27 eV. The first polarisation lies at 48° from b and the last at 26° from c, 66° apart. In between, the strongest absorption falls back to 0.52 per μm, at 2.61 eV.", "Up to 9 eV, the mean ε₂, smoothed by 0.1 eV, has peaks of 3.7 at 3.6 eV and 2.1 at 5.9 eV.", "The mean index rises by 0.1450 from 656 to 486 nm, for an Abbe number of 8.0, which doesn't count, since the crystal absorbs at or near those wavelengths.", "Sunlight (AM1.5G) offers 8.3 mA/cm² above the band gap of 2.34 eV, of which a film 500 nm thick on a mirror, with no reflection at its front, absorbs 6.0. With only the radiative loss of a perfect absorber with that gap, a film's efficiency would be 11.2%. That is as uncertain as the absorption near the edge.", "The shift exceeds the gap that it corrects, so the strength of the absorption near the edge is uncertain. Where that absorption is strong, the index is uncertain too, even at long wavelengths. In a magnet one shift for all transitions is crude, and those within an ion's own shell, which colour many such crystals, are missing. With Tl, spin–orbit coupling could lower the edge by anything from almost nothing to about 1.2 eV, and no value from this spectrum is corrected for that. If p, d or f levels of Tl form a band edge, spin–orbit coupling mixes them, which can brighten a weak or forbidden transition, though not one that parity forbids, and can shrink the spread between polarisations.", "The remaining notes are on the crystal's structure and ground state.", "The crystal's relaxation began in space group R-3 with 12 atoms in the primitive cell, and didn't keep that symmetry.", "Without a U, the gap in r²SCAN of a compound with moments on an open d shell can be several times too narrow."]}, "run_times": {"this_property": ["HSE06 single point with band energies (24 atoms, 30 k-points, bands at 7 k-points, spin-polarised): 62 s on 16 vCPUs (Intel Xeon).", "r²SCAN single point with independent-particle optics (24 atoms, 128 k-points, 174 bands, k·p interpolation between the k-points, spin-polarised): 2.9 min on 16 vCPUs (Intel Xeon).", "r²SCAN single point with independent-particle optics (24 atoms, 128 k-points, 1 k-point for the optics, 41 empty bands, spin-polarised): 54 s on 16 vCPUs (Intel Xeon).", "Together these used 78 vCPU-minutes."]}}